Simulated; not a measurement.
{"formula": "SrCaAgSb", "space_group": "F-43m", "property": "effective masses", "method": {"name": "r²SCAN+rVV10 without spin–orbit coupling or phonons, as the bare bands' conductivity masses, averaged over each edge's carriers at 300 K", "program": "The DFT code and BoltzTraP2 26.3.1", "known_error": "In our tests against HSE06 with spin–orbit coupling, r²SCAN's mean masses were 8% off for the electrons of 12 semiconductors and 13% off for the holes of nine, which were mostly too light."}, "notes": ["The distance to the next band is the least at one k-point, among the states within 0.1 eV of the edge.", "Spin–orbit coupling on its heavy atoms can change the masses markedly.", "Coordinates of k are in the reciprocal axes of the conventional cell."], "caution": "The crystal's structure or ground state is in some doubt; see the notes after the results.", "structure": {"cell": {"a": 7.694}, "sites": [["Sr", "4a", 0, 0, 0], ["Ca", "4b", 0.5, 0.5, 0.5], ["Ag", "4c", 0.25, 0.25, 0.25], ["Sb", "4d", 0.75, 0.75, 0.75]], "relaxed_in": "r²SCAN+rVV10", "starting_structure": "a calculated one from the Alexandria database"}, "values": {"electron_mass_mₑ": 0.17, "electron_density_of_states_mass_mₑ": 1.5, "effective_density_of_conduction_states_at_300_K_per_cm3": 4.4e+19, "conduction_bottom_at": "near k = (0.37, 0.01, 0)", "distance_to_the_next_conduction_band_eV": 0.53, "hole_mass_mₑ": 0.093, "hole_density_of_states_mass_mₑ": 0.44, "effective_density_of_valence_states_at_300_K_per_cm3": 7.2e+18, "valence_top_at": "L", "distance_to_the_next_valence_band_eV": 2.0}, "ground_state": {"method": "r²SCAN+rVV10", "program": "dft", "energy_above_hull_meV_per_atom": 113, "magnetic_order": "none"}, "notes_on_the_results": {"notes": ["The remaining notes are on the crystal's structure and ground state.", "In r²SCAN+rVV10, a gap as narrow as this crystal's is often half the real one, or less."]}, "run_times": {"this_property": ["r²SCAN+rVV10 single point with band energies, 7 runs (4 atoms, 6×6×6 k-mesh): from 9 s (bands at 1 k-point) to 28 s (bands at 320 k-points) on 4 vCPUs (AMD EPYC), summing to 2.1 min.", "BoltzTraP2, band interpolation and Boltzmann transport (4 atoms, 4 bands, 632 irreducible k-points): 37 s on 4 vCPUs (AMD EPYC).", "Together these used 11 vCPU-minutes."]}}